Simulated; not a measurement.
{"formula": "Pd2PtCu4", "space_group": "Immm", "property": "Bader charges", "method": {"name": "r²SCAN, with Bader's analysis of the density", "program": "our DFT code", "known_error": "In our tests on over 100 crystals, our DFT code's and VASP's mean charges of an element differed by 0.01 e in the median, and by about 0.3 e at most, in perchlorates, where our DFT code's match a calculation with all the electrons."}, "notes": ["A Bader charge is not an oxidation state: in a salt it's usually smaller, and in an alloy it also counts how the atoms share the space.", "Our own script averages the atoms' charges, and gives any maximum of the density on a bond between two like atoms of a non-metal or metalloid to those atoms.", "Electrons between the atoms, as in an electride, count as an atom's unless the density has a maximum there.", "The values leave out spin–orbit coupling."], "values": {"mean_charges_e": {"Pd": -0.22, "Pt": -0.57, "Cu": 0.25}, "mean_basin_volumes_Å3": {"Pd": 15.2, "Pt": 18.1, "Cu": 11.5}}, "structure": {"cell": {"a": 2.673, "b": 4.394, "c": 16.117}, "sites": [["Pd", "4i", 0, 0, 0.2792], ["Pt", "2a", 0, 0, 0], ["Cu", "4j", 0.5, 0, 0.1357], ["Cu", "4j", 0.5, 0, 0.4188]], "relaxed_in": "r²SCAN", "starting_structure": "a calculated one from the Alexandria database"}, "ground_state": {"method": "r²SCAN", "program": "our DFT code", "energy_above_hull_meV_per_atom": 106, "magnetic_order": "none"}, "run_times": {"this_property": ["Our DFT code, r²SCAN single point with Bader charges (7 atoms, 960 k-points): 43 s on 4 vCPUs (Intel Xeon)."]}}